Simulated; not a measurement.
{"formula": "Ca2RhIr3As4", "space_group": "P-4m2", "property": "plasma frequency and Fermi velocity", "method": {"name": "r²SCAN", "program": "The DFT code and BoltzTraP2 26.3.1", "known_error": "In our tests on 28 metals, its plasma frequencies missed the measured ones by 13% in the median and were mostly too high, most of all in the magnets Fe and FeSn, at 1.7 and 2.6 times the measured."}, "notes": ["BoltzTraP2 interpolated the bands from 288 irreducible k-points. The sums over the Fermi surface are at 300 K, without spin–orbit coupling. The plasma frequency is Drude's, unscreened. All electrons are taken to have one mean free path λ, which isn't calculated. Correlations that make electrons heavier are left out."], "values": {"plasma_frequency_eV": 3.62, "rms_fermi_velocity_1e5_m_per_s": 4.65, "resistivity_times_mean_free_path_1e-16_ohm_m2": 19.2, "lowest_plasma_frequency_eV": 1.53, "highest_plasma_frequency_eV": 4.3, "resistivity_times_mean_free_path_along_best_axis_1e-16_ohm_m2": 13.7, "resistivity_times_mean_free_path_along_worst_axis_1e-16_ohm_m2": 95.0}, "structure": {"cell": {"a": 4.267, "c": 9.901}, "sites": [["Ca", "2g", 0, 0.5, 0.2569], ["Rh", "1a", 0, 0, 0], ["Ir", "1b", 0.5, 0.5, 0], ["Ir", "2g", 0, 0.5, 0.6194], ["As", "1c", 0.5, 0.5, 0.5], ["As", "1d", 0, 0, 0.5], ["As", "2g", 0, 0.5, 0.864]], "relaxed_in": "r²SCAN", "starting_structure": "a calculated one from the Alexandria database"}, "ground_state": {"method": "r²SCAN", "program": "dft", "energy_above_hull_meV_per_atom": 56, "magnetic_order": "none"}, "notes_on_the_results": {"notes": ["The plasma frequency is 4.30 eV in the ab plane and 1.53 along c, with a root mean square of 3.62. On their own k-mesh, these sums have 0.42 states per eV and atom at the Fermi level.", "The resistivity times λ is 13.7 × 10⁻¹⁶ Ω m² in the ab plane and 95.0 along c, with a harmonic mean of 19.2."]}, "run_times": {"this_property": ["r²SCAN single point with band energies (10 atoms, 256 k-points, bands at 50 k-points): 26 s on 4 vCPUs (AMD EPYC).", "r²SCAN single point with band energies, 4 runs (10 atoms, 256 k-points): from 17 s (bands at 126 k-points) to 34 s (bands at 320 k-points) on 16 vCPUs (AMD EPYC), summing to 1.7 min.", "BoltzTraP2, band interpolation and Boltzmann transport, 3 runs (10 atoms, 8 bands): from 7 s (50 irreducible k-points) to 9 s (288 irreducible k-points) on 4 vCPUs (AMD EPYC), summing to 24 s.", "Together these used 30 vCPU-minutes."]}}